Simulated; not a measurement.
{"formula": "Gd6BiO12", "space_group": "R-3", "property": "Raman spectrum", "method": {"name": "harmonic modes at Γ, from force constants by displacements in r²SCAN", "program": "The DFT code, with our own scripts for the modes and their symmetries", "known_error": "In our tests on 8 metals, half of 23 measured Raman lines were met within 2.1%, but three were 13 to 15% off."}, "notes": ["Only a few kinds of bond are examined in naming a mode's motion, so it may also stretch others.", "The lines' areas aren't calculated.", "Scattering by magnons is left out.", "The k-points can move a metal's low modes far: in our tests a denser mesh raised one by half in one metal, and made a large imaginary one real in another.", "The vibrations are calculated without spin–orbit coupling, which can shift them with such heavy atoms.", "The remaining notes are on the crystal's structure and ground state.", "Without a U, r²SCAN can turn an insulating oxide or halide with moments into a metal.", "r²SCAN can choose the wrong magnetic order in a metal."], "caution": "Some of these results are doubtful; see the notes after them.", "values": {"lines_allowed_by_symmetry": 18, "strongest_line_cm-1": null, "strongest_line_percent_of_area": null, "strongest_line_efficiency_1e-9_per_cm_per_sr": null, "total_efficiency_1e-9_per_cm_per_sr": null, "lines": [{"frequency_cm-1": 96, "symmetry": "Eg", "kinetic_energy_and_motion": "Gd 95%"}, {"frequency_cm-1": 114, "symmetry": "Ag", "kinetic_energy_and_motion": "Gd 96%"}, {"frequency_cm-1": 121, "symmetry": "Ag", "kinetic_energy_and_motion": "Gd 98%"}, {"frequency_cm-1": 126, "symmetry": "Eg", "kinetic_energy_and_motion": "Gd 94%"}, {"frequency_cm-1": 155, "symmetry": "Ag", "kinetic_energy_and_motion": "Gd 91%"}, {"frequency_cm-1": 160, "symmetry": "Eg", "kinetic_energy_and_motion": "Gd 96%"}, {"frequency_cm-1": 236, "symmetry": "Eg", "kinetic_energy_and_motion": "O 94%; stretches Gd–O"}, {"frequency_cm-1": 256, "symmetry": "Ag", "kinetic_energy_and_motion": "O 89%"}, {"frequency_cm-1": 297, "symmetry": "Eg", "kinetic_energy_and_motion": "O 94%; stretches Gd–O"}, {"frequency_cm-1": 320, "symmetry": "Ag", "kinetic_energy_and_motion": "O 99%; stretches Gd–O"}, {"frequency_cm-1": 328, "symmetry": "Eg", "kinetic_energy_and_motion": "O 98%; stretches Gd–O"}, {"frequency_cm-1": 361, "symmetry": "Ag", "kinetic_energy_and_motion": "O 99%; stretches Gd–O"}, {"frequency_cm-1": 377, "symmetry": "Eg", "kinetic_energy_and_motion": "O 99%; stretches Gd–O"}, {"frequency_cm-1": 403, "symmetry": "Ag", "kinetic_energy_and_motion": "O 99%; stretches Gd–O"}, {"frequency_cm-1": 451, "symmetry": "Ag", "kinetic_energy_and_motion": "O 99%; stretches Gd–O"}, {"frequency_cm-1": 493, "symmetry": "Eg", "kinetic_energy_and_motion": "O 100%; stretches Gd–O"}, {"frequency_cm-1": 552, "symmetry": "Eg", "kinetic_energy_and_motion": "O 100%"}, {"frequency_cm-1": 617, "symmetry": "Ag", "kinetic_energy_and_motion": "O 100%; stretches Bi–O and Gd–O"}], "optical_modes_by_where_symmetry_allows_them": {"Raman": "9Ag + 9Eg", "infrared": "9Au + 9Eu"}}, "structure": {"cell": {"a": 10.024, "c": 9.479}, "sites": [["Gd", "18f", 0.0464, 0.2571, 0.6489], ["Bi", "3a", 0, 0, 0], ["O", "18f", 0.0348, 0.2225, 0.3997], ["O", "18f", 0.0419, 0.2001, 0.8891]], "relaxed_in": "r²SCAN", "starting_structure": "a guess, made by putting other elements into another crystal's structure, and relaxing or resizing it with learned potentials"}, "ground_state": {"method": "r²SCAN", "program": "dft", "energy_above_hull_meV_per_atom": 4, "magnetic_order": "ferromagnetic"}, "notes_on_the_results": {"notes": ["In r²SCAN the crystal has no gap, so any laser would be in resonance.", "A separate calculation of its harmonic spectrum, by frozen waves, found no imaginary mode at its own wavevectors.", "The remaining notes are on the crystal's structure and ground state.", "The ground state's Fermi level lies about 0.1 eV below a gap of about 2.1 eV, with 1 hole between them for every 19 atoms."]}, "run_times": {"this_property": ["r²SCAN finite-difference Γ-point phonons with their ground state (19 atoms, 325 k-points, spin-polarised): 42 min on 16 vCPUs (AMD EPYC)."]}}